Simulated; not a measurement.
{"formula": "Ba3EuBr4F4", "space_group": "P4mm", "property": "Bader charges", "method": {"name": "r²SCAN+rVV10, with Bader's analysis of the density", "program": "our DFT code", "known_error": "In our tests on over 100 crystals, our DFT code's and VASP's mean charges of an element differed by 0.01 e in the median, and by about 0.3 e at most, in perchlorates, where our DFT code's match a calculation with all the electrons."}, "notes": ["A Bader charge is not an oxidation state: in a salt it's usually smaller, and in an alloy it also counts how the atoms share the space.", "Our own script averages the atoms' charges, and gives any maximum of the density on a bond between two like atoms of a non-metal or metalloid to those atoms.", "The remaining notes are on the crystal's structure and ground state.", "r²SCAN can make the volume of a compound of divalent Eu 5% too small.", "r²SCAN puts europium's filled 4f states too high, so the real gap may be much wider than r²SCAN's.", "r²SCAN+rVV10 can choose the wrong magnetic order, or give one to a crystal that really has none."], "caution": "The crystal's structure or ground state is in some doubt; see the notes after the results.", "values": {"mean_charges_e": {"Ba": 1.63, "Eu": 1.64, "Br": -0.78, "F": -0.85}, "mean_basin_volumes_Å3": {"Ba": 24.0, "Eu": 19.7, "Br": 35.0, "F": 13.9}}, "structure": {"cell": {"a": 4.42, "c": 14.713}, "sites": [["Ba", "1a", 0, 0, 0], ["Ba", "1a", 0, 0, 0.4862], ["Ba", "1b", 0.5, 0.5, 0.6841], ["Eu", "1b", 0.5, 0.5, 0.1842], ["Br", "1a", 0, 0, 0.2584], ["Br", "1a", 0, 0, 0.7667], ["Br", "1b", 0.5, 0.5, 0.4034], ["Br", "1b", 0.5, 0.5, 0.9187], ["F", "2c", 0.5, 0, 0.0978], ["F", "2c", 0.5, 0, 0.5855]], "relaxed_in": "r²SCAN+rVV10", "starting_structure": "a calculated one, made by putting other elements into a structure from the Materials Project or the Crystallography Open Database and relaxing it with the learned potential PET-OMat"}, "ground_state": {"method": "r²SCAN+rVV10", "program": "our DFT code", "energy_above_hull_meV_per_atom": 12, "magnetic_order": "ferromagnetic", "kind_of_order_is_decided_in_this_method": false}, "notes_on_the_results": {"notes": ["The remaining notes are on the crystal's structure and ground state.", "The magnetic order is undecided, since the lowest states are too close to rank with confidence."]}, "run_times": {"this_property": ["Our DFT code, r²SCAN+rVV10 single point with Bader charges (12 atoms, 144 k-points, spin-polarised): 84 s on 16 vCPUs (Intel Xeon)."]}}